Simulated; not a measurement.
{"formula": "Nb3Co6Si2", "space_group": "Im-3m", "property": "magnetic ground state among collinear orders", "method": {"name": "r²SCAN", "program": "dft", "known_error": "On metals of V to Ni other than oxides and halides in our tests, it told rightly whether a magnet has a net moment or is an antiferromagnet in 82 of 96, made strong magnets' net moments 14% too large on average, and gave moments to 13 of 22 that have no magnetic order. Its competing phases and elements may have used any of our builds. Put on one zero, their energies agreed within 0.13 meV per atom in nine of ten, but about one magnetic run in fifty ended in another state."}, "notes": ["The moments are spins alone, and a site's is that within a sphere whose radius is about 0.4 of its atom's shortest bond.", "Moments that are too large can reverse the polarisation's sign, as they do in iron.", "r²SCAN puts the magnetic metals Cr, Fe and Co too low in energy beside many of their compounds, so one that has been made can seem unstable, most of all where that element is among its competing phases.", "In our tests r²SCAN made most magnetic metals' net moments too large, a few by over half. A weak moment can be several times too large, and even a large one may not be real."], "caution": "Some of these results are doubtful; see the notes after them.", "values": {"magnetic_order": "ferromagnetic", "kind_of_order_is_decided_in_this_method": false, "net_moment_μB_per_formula_unit": 2.75, "magnetisation_T": 0.24, "site_moments_μB": {"Nb": -0.11, "Co": 0.6}, "spin_polarisation_at_fermi_level_percent": -22, "list_of_orders": [{"order": "parallel spins", "energy_meV_per_magnetic_atom": 0}, {"order": "spins opposed in 1/4 of the Co–Co pairs at 2.37 Å and 1/3 at 2.52 Å", "energy_meV_per_magnetic_atom": 9.3}, {"order": "spins opposed in none of the Co–Co pairs at 2.37 Å and half at 2.52 Å (0.6 μB on only 2/3 of the Co)", "energy_meV_per_magnetic_atom": 15.6}, {"order": "spins opposed in 1/3 of the Co–Co pairs at 2.37 Å and half at 2.52 Å", "energy_meV_per_magnetic_atom": 15.6}]}, "structure": {"cell": {"a": 8.169}, "sites": [["Nb", "12e", 0.2722, 0, 0], ["Co", "24h", 0, 0.3459, 0.3459], ["Si", "8c", 0.25, 0.25, 0.25]], "relaxed_in": "r²SCAN", "starting_structure": "a calculated one from the Alexandria database"}, "ground_state": {"method": "r²SCAN", "program": "dft", "energy_above_hull_meV_per_atom": 43}, "notes_on_the_results": {"notes": ["By their coarse meshes of k-points, the list's energies can be several meV off.", "The polarisation is averaged over about 0.1 eV, and is negative since it favours the minority spin.", "The magnetic order is undecided, since the lowest states are too close to rank with confidence. One of them has opposed spins and no net moment, and the values are for another.", "This is the lowest state found from 11 collinear starts. The list's distances and energies, per Co, are from rougher runs with fewer k-points, on the structure relaxed from parallel spins. With the two compared states relaxed and with the full k-points, the best other state (spins opposed in 1/12 of the pairs at 2.37 Å and 1/6 at 2.52 Å) lies 3.9 meV per Co higher. The list leaves out further states, from +17.3 up."]}}